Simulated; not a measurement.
{"formula": "La3ScSe4", "space_group": "Cmmm", "property": "orbital make-up of the electronic states", "method": {"name": "r²SCAN+rVV10, with Löwdin's projections of the states", "program": "our DFT code", "known_error": "In our tests on 61 crystals, our DFT code and VASP agreed within 0.05 eV on a centre and 1 point on a share nine times in ten, but another choice of orbitals often changes a share by 10 to 60% of itself, and typically moves a centre by 0.1 eV, or by 0.3 for an early metal's d and 0.7 for a metal's p."}, "notes": ["Our DFT code projects the states on free atoms' orbitals, made orthogonal by Löwdin's method, and our own script averages over energy, so counts and shares are approximate.", "A shell's centre is the mean energy of the middle 80% of its filled states, over all its element's atoms, and its marks are the means around their 10% and 90% points. Its count includes its share of the bonds, so a formally empty shell has one too.", "Energies are from the Fermi level, and states are counted down to −12 eV, or −17 for La 5d, Sc 3d and Se 4p. A shell may have gaps between its marks, so its centre is a mean and needn't be a level. Weight in a distant band can pull a mark far out, and the centre too.", "Densities of states are of both spins, and are converged to about 5%, except beside narrow peaks and in dips. Those at the Fermi level are averaged over about 0.1 eV, so beside a steep edge they take in its tail.", "The rest of the states lies in shells that aren't named, such as most elements' outer s, or in no orbital, as between the atoms. Most metals' empty p shells aren't projected on, so their neighbours' counts and shares take in part of that weight.", "The d shells of La and Sc are wide enough to take in part of the neighbours' states, so their weight in the filled states and at the Fermi level can be too high.", "The f shell of La is empty in the free atom, so its count is mixed in from other states, and its weight in the filled states and at the Fermi level depends much on the projection.", "These states are calculated without spin–orbit coupling, which would split Se 4p."], "structure": {"cell": {"a": 8.457, "b": 11.862, "c": 4.17}, "sites": [["La", "2a", 0, 0, 0], ["La", "4f", 0.25, 0.25, 0.5], ["Sc", "2b", 0.5, 0, 0], ["Se", "4h", 0.2735, 0, 0.5], ["Se", "4i", 0, 0.2629, 0]], "relaxed_in": "r²SCAN+rVV10", "starting_structure": "a calculated one from the Alexandria database"}, "values": {"filled_shells": {"La 5d": {"electrons_per_atom": 2.2, "centre_eV": null, "lower_mark_eV": null, "upper_mark_eV": -0.3}, "La 4f": {"electrons_per_atom": 0.2, "centre_eV": -2.31, "lower_mark_eV": -4.8, "upper_mark_eV": -0.1}, "Sc 3d": {"electrons_per_atom": 1.8, "centre_eV": -2.88, "lower_mark_eV": null, "upper_mark_eV": -0.2}, "Se 4p": {"electrons_per_atom": 4.5, "centre_eV": -4.58, "lower_mark_eV": -5.7, "upper_mark_eV": -3.7}}, "states_at_the_fermi_level_per_eV_per_atom": 0.6, "mean_states_per_eV_per_atom_in_ranges_from_the_fermi_level": {"−1.5 to 0 eV": 0.32, "−0.3 to 0 eV": 0.54, "0 to 0.3 eV": 0.69, "0 to 1.5 eV": 1.52}, "shares_at_the_fermi_level_percent": {"La 5d": 51, "Sc 3d": 24, "La 4f": 13, "Se 4p": 6, "the rest": 6}, "states_at_the_fermi_level_per_eV_per_atom_of_its_element": {"La 5d": 0.81, "La 4f": 0.21, "Sc 3d": 1.16, "Se 4p": 0.067}}, "ground_state": {"method": "r²SCAN+rVV10", "program": "our DFT code", "energy_above_hull_meV_per_atom": 58, "magnetic_order": "none"}, "notes_on_the_results": {"notes": ["Part of La 5d lies far down, among the s bands, which pull its lower mark down to −9.7 eV, and can pull its centre too, which comes out at −3.36 eV, so neither is given as a value.", "Part of Sc 3d lies far down, among the s bands, which pull its lower mark down to −7.2 eV, so that isn't given as a value.", "Within 1.5 eV of the Fermi level the density of states, per eV and atom and averaged over about 0.1 eV, is highest (5.08) at the upper end of that range. Within 1.5 eV of the Fermi level it is lowest (0.11) at the lower end of that range."]}, "run_times": {"this_property": ["Our DFT code, r²SCAN+rVV10 single point with density of states (8 atoms, 225 k-points, 1,600-point k-mesh for the density of states): 27 s on 16 vCPUs (AMD EPYC)."]}}